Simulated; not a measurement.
{"formula": "Ag2Fe(BO3)2", "space_group": "P-1", "property": "magnetic moments under pressure", "method": {"name": "r²SCAN+U (U = 2.5 eV on Fe), from cells of slightly less and more volume with the shape and atoms relaxed, at 0 K", "program": "dft", "known_error": "In our tests of r²SCAN on three strongly magnetic metals, the net moment's fall with pressure was within 12% of the measured one in two of them, but three times too small in YFe₂, and in 29 crystals whose d ln m/d ln V was 1 or more, another meta-GGA found no magnetic order in half, and typically differed by a factor of two in the rest."}, "notes": ["The remaining notes are on the crystal's structure and ground state.", "r²SCAN+U can choose the wrong magnetic order, or give one to a crystal that really has none."], "caution": "The crystal's structure or ground state is in some doubt; see the notes after the results.", "values": {"log_moment_slope_with_log_volume": 0.06, "hydrostatic_bulk_modulus_GPa": 110}, "structure": {"cell": {"a": 4.932, "b": 4.993, "c": 5.993, "alpha": 87.17, "beta": 68.37, "gamma": 60.77}, "sites": [["Ag", "2i", 0.4159, 0.7672, 0.4117], ["Fe", "1a", 0, 0, 0], ["B", "2i", 0.223, 0.3821, 0.211], ["O", "2i", 0.0028, 0.6888, 0.8046], ["O", "2i", 0.1675, 0.6805, 0.2107], ["O", "2i", 0.4918, 0.8471, 0.7545]], "relaxed_in": "r²SCAN+U (U = 2.5 eV on Fe)", "starting_structure": "a calculated one from the Open Quantum Materials Database"}, "ground_state": {"method": "r²SCAN+U", "program": "dft", "energy_above_hull_meV_per_atom": 69, "magnetic_order": "antiferromagnetic"}, "notes_on_the_results": {"notes": ["With 2% less and more volume (steps of 0.02 in ln V), and the shape and atoms relaxed, in the same magnetic order, the pressure changes by +2.35 and −2.05 GPa, which is a bulk modulus of 110 GPa. Each 1% of volume changes a by 0.17%, b by 0.15% and c by 0.35%, and the angles too.", "The integral of the spin density's size, which is 0.51 μB per atom, changes by −0.14% when squeezed and by +0.11% when stretched, so d ln m/d ln V is 0.06.", "The remaining notes are on the crystal's structure and ground state.", "The crystal's relaxation began in space group C2/m with 11 atoms in the primitive cell, and didn't keep that symmetry.", "Against the structure on which the magnetic orders were first compared, the lowest one's relaxation strains the crystal by up to 5.9% and shifts atoms by up to 0.54 Å.", "The crystal comes out as a metal with its U, which suits insulators: a U favours moments, and an order of charges or orbitals that would open a gap can be missed."]}, "run_times": {"this_property": ["r²SCAN+U relaxation in a fixed cell, 9 runs (22 atoms, 400 k-points, spin-polarised): from 64 s (3 steps) to 4.3 min (6 steps) on 16 vCPUs, summing to 17 min."]}}